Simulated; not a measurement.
{"formula": "TiNi", "space_group": "Pm-3m", "property": "cell", "units": {"volume": "Å³ per atom", "a": "Å"}, "notes": ["A calculated cell leaves out zero-point and thermal expansion, unless its method names them.", "The starting structure is a calculated one from the Materials Project, with 2 atoms in the primitive cell.", "Each ground state has the lowest of a few collinear magnetic orders, which needn't be the real crystal's.", "A method without structure_from relaxed the crystal itself. Its time sums all of its runs on this crystal, with any search of magnetic orders. A method with structure_from starts from that ground state, whose runs its time leaves out, and so does one with relaxed_again_from, which then relaxes the crystal by its own method. Runs on elements and free atoms, which many crystals share, are mostly left out too. Machines differ, so like runs' times can differ severalfold. K-points are counted before symmetry."], "calculated": {"learned potentials": [{"method": "MACE-MPA-0 (a learned potential that was trained on PBE), at its own relaxed structure and not DFT's", "program": "UPET 0.3.1; MACE 0.3.16; ASE 3.30", "calculation": "a look by learned potentials", "values": {"volume": 13.72}, "vCPU_hours": 0.86, "longest_run": "The learned potentials MACE-MPA-0, PET-MAD, PET-OMat and PET-OMATPES, relaxation in each (40 atoms): 49 s on 4 vCPUs (AMD EPYC)", "time_is_shared_with": ["PET-OMATPES", "PET-OMat"]}, {"method": "PET-OMat (a learned potential that was trained on PBE), at its own relaxed structure and not DFT's", "program": "UPET 0.3.1; MACE 0.3.16; ASE 3.30", "calculation": "a look by learned potentials", "values": {"volume": 13.56}, "vCPU_hours": 0.86, "longest_run": "The learned potentials MACE-MPA-0, PET-MAD, PET-OMat and PET-OMATPES, relaxation in each (40 atoms): 49 s on 4 vCPUs (AMD EPYC)", "time_is_shared_with": ["PET-OMATPES", "MACE-MPA-0"]}, {"method": "PET-OMATPES (a learned potential that was trained on r²SCAN), at its own relaxed structure and not DFT's", "program": "UPET 0.3.1; MACE 0.3.16; ASE 3.30", "calculation": "a look by learned potentials", "values": {"volume": 13.35}, "vCPU_hours": 0.86, "longest_run": "The learned potentials MACE-MPA-0, PET-MAD, PET-OMat and PET-OMATPES, relaxation in each (40 atoms): 49 s on 4 vCPUs (AMD EPYC)", "time_is_shared_with": ["PET-OMat", "MACE-MPA-0"]}], "the local density approximation": [{"method": "LDA", "program": "our DFT code", "values": {"volume": 12.68, "a": 2.938}, "magnetic_order": "none", "vCPU_hours": 0.089, "longest_run": "Our DFT code, LDA single point (4 atoms, 1,000 k-points, spin-polarised, light settings): 17 s on 4 vCPUs (Intel Xeon)"}], "GGAs": [{"method": "AM05", "program": "VASP 6.6.1", "values": {"volume": 13.06, "a": 2.967}, "magnetic_order": "none"}, {"method": "BLYP", "program": "our DFT code", "values": {"volume": 14.12, "a": 3.045}, "magnetic_order": "none", "vCPU_hours": 0.1, "longest_run": "Our DFT code, BLYP single point (4 atoms, 1,024 k-points, spin-polarised, light settings): 24 s on 4 vCPUs (AMD EPYC)"}, {"method": "PBE", "program": "VASP 6.6.1", "values": {"volume": 13.65, "a": 3.011}, "magnetic_order": "none"}, {"method": "PBE", "program": "our DFT code", "values": {"volume": 13.65, "a": 3.011}, "magnetic_order": "none", "vCPU_hours": 0.092, "longest_run": "Our DFT code, PBE single point (4 atoms, 1,024 k-points, spin-polarised, light settings): 19 s on 4 vCPUs (AMD EPYC)"}, {"method": "PBEsol", "program": "our DFT code", "values": {"volume": 13.1, "a": 2.97}, "magnetic_order": "none", "vCPU_hours": 0.067, "longest_run": "Our DFT code, PBEsol single point (4 atoms, 1,024 k-points, spin-polarised, light settings): 8 s on 4 vCPUs (AMD EPYC)"}, {"method": "PBEsol", "program": "VASP 6.6.1", "values": {"volume": 13.1, "a": 2.97}, "magnetic_order": "none"}, {"method": "revPBE", "program": "our DFT code", "values": {"volume": 13.91, "a": 3.03}, "magnetic_order": "none", "vCPU_hours": 0.12, "longest_run": "Our DFT code, revPBE single point (4 atoms, 1,024 k-points, spin-polarised, light settings): 36 s on 4 vCPUs (Intel Xeon)"}, {"method": "RPBE", "program": "our DFT code", "values": {"volume": 14.01, "a": 3.038}, "magnetic_order": "none", "vCPU_hours": 0.1, "longest_run": "Our DFT code, RPBE single point (4 atoms, 1,024 k-points, spin-polarised, light settings): 20 s on 4 vCPUs (AMD EPYC)"}], "GGAs with dispersion forces": [{"method": "BEEF-vdW", "program": "VASP 6.6.1", "values": {"volume": 13.76, "a": 3.019}, "magnetic_order": "none"}, {"method": "optB86b-vdW", "program": "VASP 6.6.1", "values": {"volume": 13.32, "a": 2.987}, "magnetic_order": "none"}, {"method": "optB88-vdW", "program": "VASP 6.6.1", "values": {"volume": 13.5, "a": 3}, "magnetic_order": "none"}, {"method": "PBE+D3", "program": "our DFT code", "values": {"volume": 13.09, "a": 2.97}, "magnetic_order": "none", "vCPU_hours": 0.081, "longest_run": "Our DFT code, PBE+D3 single point (4 atoms, 1,024 k-points, spin-polarised, light settings): 15 s on 4 vCPUs (Intel Xeon)"}, {"method": "rev-vdW-DF2", "program": "VASP 6.6.1", "values": {"volume": 13.34, "a": 2.988}, "magnetic_order": "none"}, {"method": "revPBE+D3", "program": "our DFT code", "values": {"volume": 12.84, "a": 2.95}, "magnetic_order": "none", "vCPU_hours": 0.087, "longest_run": "Our DFT code, revPBE+D3 single point (4 atoms, 1,024 k-points, spin-polarised, light settings): 11 s on 4 vCPUs (AMD EPYC)"}, {"method": "rVV10", "program": "VASP 6.6.1", "values": {"volume": 13.76, "a": 3.019}, "magnetic_order": "none"}, {"method": "vdW-DF-cx", "program": "VASP 6.6.1", "values": {"volume": 13.16, "a": 2.975}, "magnetic_order": "none"}, {"method": "vdW-DF2", "program": "VASP 6.6.1", "values": {"volume": 14.4, "a": 3.066}, "magnetic_order": "none"}, {"method": "vdW-DF3-opt2", "program": "VASP 6.6.1", "values": {"volume": 13.28, "a": 2.984}, "magnetic_order": "none"}], "meta-GGAs": [{"method": "LAK", "program": "VASP 6.6.1", "values": {"volume": 14.16}, "magnetic_order": "antiferromagnetic", "notes_on_the_results": {"notes": ["Its relaxed structure has space group P4/mmm."]}}, {"method": "MS2", "program": "VASP 6.6.1", "notes": ["In our tests on magnetic metals, MS2's runs in VASP on one structure settled in states up to 0.17 eV per atom apart."], "values": {"volume": 13.32, "a": 2.987}, "magnetic_order": "antiferromagnetic"}, {"method": "OFR2", "program": "VASP 6.6.1", "values": {"volume": 13.18, "a": 2.976}, "magnetic_order": "none"}, {"method": "revTPSS", "program": "VASP 6.6.1", "values": {"volume": 13.15, "a": 2.974}, "magnetic_order": "none"}, {"method": "r²SCAN", "program": "our DFT code", "values": {"volume": 13.34, "a": 2.988}, "magnetic_order": "none", "vCPU_hours": 0.26, "longest_run": "Our DFT code, r²SCAN relaxation (2 atoms, 3,456 k-points, spin-polarised, 3 steps): 48 s on 4 vCPUs (Intel Xeon)"}, {"method": "r²SCAN", "program": "VASP 6.6.1", "values": {"volume": 13.34, "a": 2.988}, "magnetic_order": "none"}, {"method": "r²SCAN", "program": "ABINIT 10.8.3", "values": {"volume": 13.43, "a": 2.995}, "magnetic_order": "none"}, {"method": "r²SCAN+D3", "program": "our DFT code", "values": {"volume": 13.1, "a": 2.97}, "magnetic_order": "none", "vCPU_hours": 0.35, "longest_run": "Our DFT code, r²SCAN+D3 relaxation (2 atoms, 3,456 k-points, spin-polarised, 4 steps): 85 s on 4 vCPUs (Intel Xeon)"}, {"method": "r²SCAN+D4", "program": "our DFT code", "values": {"volume": 13.26, "a": 2.982}, "magnetic_order": "none", "vCPU_hours": 0.24, "longest_run": "Our DFT code, r²SCAN+D4 relaxation (2 atoms, 3,456 k-points, spin-polarised, 3 steps): 41 s on 4 vCPUs (AMD EPYC)"}, {"method": "r²SCAN+rVV10", "program": "our DFT code", "values": {"volume": 13.23, "a": 2.98}, "magnetic_order": "none", "vCPU_hours": 0.35, "longest_run": "Our DFT code, r²SCAN+rVV10 single point (4 atoms, 1,024 k-points, spin-polarised, light settings): 71 s on 4 vCPUs (Intel Xeon)"}, {"method": "r²SCAN-L", "program": "VASP 6.6.1", "caution": "Some of these results are doubtful; see the notes after them.", "values": {"volume": 13.47, "a": 2.998}, "magnetic_order": "none", "notes_on_the_results": {"notes": ["No lower state came from starting with parallel or opposed spins. But a rougher run with a net moment of 1 μB held in the primitive cell lay 12.1 meV per atom lower, so a state with moments probably lies lower."]}}], "hybrid functionals": [{"method": "B3LYP", "program": "our DFT code", "values": {"volume": 14.13, "a": 3.046}, "magnetic_order": "ferromagnetic", "vCPU_hours": 1.8, "longest_run": "Our DFT code, B3LYP relaxation (2 atoms, 1,458 k-points, spin-polarised, 4 steps): 2.8 min on 16 vCPUs (AMD EPYC)"}, {"method": "HSE06", "program": "our DFT code", "values": {"volume": 13.81, "a": 3.023}, "magnetic_order": "ferromagnetic", "vCPU_hours": 1.9, "longest_run": "Our DFT code, HSE06 relaxation (2 atoms, 1,458 k-points, spin-polarised, 4 steps): 2.6 min on 16 vCPUs (AMD EPYC)"}, {"method": "HSE06+D3", "program": "our DFT code", "values": {"volume": 13.09, "a": 2.969}, "magnetic_order": "ferromagnetic", "vCPU_hours": 3.1, "longest_run": "Our DFT code, HSE06+D3 relaxation (2 atoms, 13×13×13 k-mesh, spin-polarised, 3 steps): 6.5 min on 16 vCPUs (Intel Xeon)"}, {"method": "HSEsol", "program": "our DFT code", "values": {"volume": 13.37, "a": 2.99}, "magnetic_order": "ferromagnetic", "vCPU_hours": 1.3, "longest_run": "Our DFT code, HSEsol relaxation (2 atoms, 1,458 k-points, spin-polarised, 3 steps): 1.7 min on 16 vCPUs (AMD EPYC)"}, {"method": "r²SCAN0", "program": "our DFT code", "values": {"volume": 13.85, "a": 3.026}, "magnetic_order": "ferromagnetic", "vCPU_hours": 1.7, "longest_run": "Our DFT code, r²SCAN0 relaxation (2 atoms, 1,458 k-points, spin-polarised, 4 steps): 2.8 min on 16 vCPUs (AMD EPYC)"}, {"method": "r²SCANh", "program": "our DFT code", "values": {"volume": 13.69, "a": 3.014}, "magnetic_order": "ferromagnetic", "vCPU_hours": 2.5, "longest_run": "Our DFT code, r²SCANh relaxation (2 atoms, 1,458 k-points, spin-polarised, 4 steps): 5.9 min on 16 vCPUs (AMD EPYC)"}]}, "without_a_value": [{"methods": ["PBE0 in our DFT code"], "why": "It gave no result. The electrons lost their state as the crystal relaxed in PBE0."}, {"methods": ["PBE+U in our DFT code"], "why": "Our set-up doesn't run it: PBE+U's Hubbard U and elements' energies were fitted to oxides, and don't hold in an alloy."}, {"methods": ["SCAN in VASP"], "why": "Our set-up doesn't run it."}, {"methods": ["AFQMC on the volume, on r²SCAN in our DFT code"], "why": "Our set-up doesn't run it: As it's set up here, AFQMC walks closed shells at one k-point, so it takes only an insulator without moments, and this crystal isn't one."}]}